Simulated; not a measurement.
{"formula": "Zr5TiNi6", "space_group": "C2/m", "property": "orbital make-up of the electronic states", "method": {"name": "r²SCAN, with Löwdin's projections of the states", "program": "our DFT code", "known_error": "In our tests on 61 crystals, our DFT code and VASP agreed within 0.05 eV on a centre and 1 point on a share nine times in ten, but another choice of orbitals often changes a share by 10 to 60% of itself, and typically moves a centre by 0.1 eV, or by 0.3 for an early metal's d and 0.7 for a metal's p."}, "notes": ["Our DFT code projects the states on free atoms' orbitals, made orthogonal by Löwdin's method, and our own script averages over energy, so counts and shares are approximate.", "A shell's centre is the mean energy of the middle 80% of its filled states, over all its element's atoms, and its marks are the means around their 10% and 90% points. Its count includes its share of the bonds, so a formally empty shell has one too.", "Energies are from the Fermi level, and states are counted down to −12 eV, or −17 for Zr 4d and Ti 3d. A shell may have gaps between its marks, so its centre is a mean and needn't be a level. Weight in a distant band can pull a mark far out, and the centre too.", "Densities of states are of both spins, and are converged to about 5%, except beside narrow peaks and in dips. Those at the Fermi level are averaged over about 0.1 eV, so beside a steep edge they take in its tail.", "The rest of the states lies in shells that aren't named, such as most elements' outer s, or in no orbital, as between the atoms. Most metals' empty p shells aren't projected on, so their neighbours' counts and shares take in part of that weight."], "structure": {"cell": {"a": 14.507, "b": 4.035, "c": 6.726, "beta": 102.1}, "sites": [["Zr", "2a", 0, 0, 0], ["Zr", "4i", 0.3241, 0, 0.9148], ["Zr", "4i", 0.3272, 0, 0.4205], ["Ti", "2c", 0, 0, 0.5], ["Ni", "4i", 0.1328, 0, 0.325], ["Ni", "4i", 0.1352, 0, 0.8004], ["Ni", "4i", 0.499, 0, 0.2785]], "relaxed_in": "r²SCAN", "starting_structure": "a calculated one from the Alexandria database"}, "values": {"filled_shells": {"Zr 4d": {"electrons_per_atom": 3.1, "centre_eV": -2.36, "lower_mark_eV": -4.2, "upper_mark_eV": -0.4}, "Ti 3d": {"electrons_per_atom": 3.0, "centre_eV": -2.53, "lower_mark_eV": -4.2, "upper_mark_eV": -0.5}, "Ni 3d": {"electrons_per_atom": 8.8, "centre_eV": -2.54, "lower_mark_eV": -3.5, "upper_mark_eV": -1.5}}, "states_at_the_fermi_level_per_eV_per_atom": 0.74, "mean_states_per_eV_per_atom_in_ranges_from_the_fermi_level": {"−1.5 to 0 eV": 0.69, "−0.3 to 0 eV": 0.72, "0 to 0.3 eV": 1.03, "0 to 1.5 eV": 1.03}, "shares_at_the_fermi_level_percent": {"Zr 4d": 50, "Ni 3d": 25, "Ti 3d": 10, "the rest": 16}, "states_at_the_fermi_level_per_eV_per_atom_of_its_element": {"Zr 4d": 0.89, "Ti 3d": 0.85, "Ni 3d": 0.37}}, "ground_state": {"method": "r²SCAN", "program": "our DFT code", "energy_above_hull_meV_per_atom": 43, "magnetic_order": "none"}, "notes_on_the_results": {"notes": ["Within 1.5 eV of the Fermi level the density of states, per eV and atom and averaged over about 0.1 eV, is highest (1.28) at +0.45 eV. Within 1.5 eV of the Fermi level it is lowest (0.61) at −0.45 eV.", "The remaining notes are on the crystal's structure and ground state.", "The crystal's relaxation began in space group Immm with 12 atoms in the primitive cell, and didn't keep that symmetry."]}, "run_times": {"this_property": ["Our DFT code, r²SCAN single point with density of states (12 atoms, 486 k-points, 2,890-point k-mesh for the density of states): 9.7 min on 4 vCPUs (Intel Xeon)."]}}